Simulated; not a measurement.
{"formula": "Ag2HgSCl2", "space_group": "Cmc2_1", "property": "electric field gradients and quadrupole couplings", "method": {"name": "r²SCAN+rVV10", "program": "dft", "known_error": "These runs use's own PAW data, which differ from the ground state's."}, "notes": ["The gradients are for atoms at rest. Vzz is the tensor's principal value of largest size. A coupling is the size of eQVzz/h, for the isotope's tabulated quadrupole moment Q (Stone, IAEA, INDC(NDS)-0833, 2021).", "Spin–orbit coupling is left out, which can move the gradients at and beside Hg. In our tests it moved some heavy elements' by next to nothing, and Bi's in Bi₂Se₃ by over half.", "We haven't compared a gradient at Hg with measurement, so the known error doesn't cover it.", "The remaining notes are on the crystal's structure and ground state.", "r²SCAN+rVV10 puts Cu's and Ag's filled d levels too high, so such a compound's gap is typically 1 to 2 eV too narrow, and can close."], "caution": "The crystal's structure or ground state is in some doubt; see the notes after the results.", "structure": {"cell": {"a": 14.518, "b": 6.122, "c": 6.322}, "sites": [["Ag", "8b", 0.1643, 0.1174, 0], ["Hg", "4a", 0, 0.4851, 0.3642], ["S", "4a", 0, 0.2092, 0.1002], ["Cl", "8b", 0.1699, 0.2981, 0.6083]], "relaxed_in": "r²SCAN+rVV10", "starting_structure": "a calculated one, made by putting other elements into a structure from the Materials Project or the Crystallography Open Database and relaxing it with the learned potential PET-OMat"}, "values": {"sites": {"Ag": {"Vzz_1e21_V_per_m2": 8.36, "asymmetry": 0.66}, "Hg": {"Vzz_1e21_V_per_m2": -61.2, "asymmetry": 0.18, "Vzz_axis": "towards a neighbouring S", "isotope": "201Hg", "quadrupole_coupling_size_MHz": 573, "highest_NQR_line_MHz": 288}, "S": {"Vzz_1e21_V_per_m2": -9.67, "asymmetry": 0.16, "isotope": "33S", "quadrupole_coupling_size_MHz": 16.2, "highest_NQR_line_MHz": 8.14}, "Cl": {"Vzz_1e21_V_per_m2": 2.84, "asymmetry": 0.78, "isotope": "35Cl", "quadrupole_coupling_size_MHz": 5.61, "highest_NQR_line_MHz": 3.08}}}, "ground_state": {"method": "r²SCAN+rVV10", "program": "dft", "energy_above_hull_meV_per_atom": 31, "magnetic_order": "none"}, "notes_on_the_results": {"notes": ["The remaining notes are on the crystal's structure and ground state.", "The crystal's relaxation moved far from the starting structure."]}, "run_times": {"this_property": ["r²SCAN+rVV10 single point with electric field gradients (12 atoms, 144 k-points): 33 s on 4 vCPUs (Intel Xeon)."]}}